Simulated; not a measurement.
{"formula": "Te2SO4F6", "space_group": "P2_12_12_1", "property": "band gap under pressure", "method": {"name": "r²SCAN, from cells of slightly less and more volume with the shape and atoms relaxed, at 0 K", "program": "dft", "known_error": "In our tests of r²SCAN on nine mostly stiff crystals without moments, the gap's dE/d ln V was on average 1.0 eV from the measured one and its dE/dP 7 meV per GPa, though a soft crystal's error per GPa can be many times that."}, "notes": ["The slopes leave out spin–orbit coupling, which can change them.", "The remaining notes are on the crystal's structure and ground state.", "The gap in r²SCAN is typically 20 to 30% too narrow, by our tests.", "With spin–orbit coupling a gap in r²SCAN is usually too narrow, so it needn't be nearer the real one than the gap without."], "caution": "Some of these results are doubtful; see the notes after them.", "structure": {"cell": {"a": 9.019, "b": 9.086, "c": 9.698}, "sites": [["Te", "4a", 0.0446, 0.1529, 0.0336], ["Te", "4a", 0.0632, 0.6724, 0.9165], ["S", "4a", 0.1597, 0.4589, 0.2165], ["O", "4a", 0.0445, 0.3508, 0.1754], ["O", "4a", 0.1327, 0.5081, 0.3604], ["O", "4a", 0.1586, 0.5865, 0.1229], ["O", "4a", 0.1915, 0.6108, 0.7138], ["F", "4a", -0.0067, 0.9766, 0.6027], ["F", "4a", 0.0857, 0.9704, 0.9406], ["F", "4a", 0.0656, 0.2213, 0.7298], ["F", "4a", 0.1057, 0.2005, 0.4721], ["F", "4a", 0.1515, 0.0767, 0.1805], ["F", "4a", 0.2297, 0.2195, 0.9672]], "relaxed_in": "r²SCAN", "starting_structure": "a calculated one from the Materials Project"}, "values": {"gap_slope_with_pressure_meV_per_GPa": -42.9, "gap_slope_with_log_volume_eV": 0.57, "least_direct_gap_slope_with_log_volume_eV": -0.15, "hydrostatic_bulk_modulus_GPa": 13.3}, "ground_state": {"method": "r²SCAN", "program": "dft", "energy_above_hull_meV_per_atom": 0, "band_gap_eV": 4.7, "band_gap_with_spin_orbit_eV": 4.56, "magnetic_order": "none"}, "notes_on_the_results": {"notes": ["With 2% less and more volume (steps of 0.02 in ln V), and the shape and atoms relaxed, the pressure changes by +0.29 and −0.24 GPa, which is a bulk modulus of 13.3 GPa. Each 1% of volume changes a by 0.56%, b by 0.23% and c by 0.22%.", "The r²SCAN gap changes by −11 meV when squeezed and by +12 meV when stretched, so dE/d ln V is 0.57 eV and dE/dP is −42.9 meV per GPa.", "The least direct gap changes by +4 meV when squeezed and by −2 meV when stretched, so its dE/d ln V is −0.15 eV and its dE/dP is 11.6 meV per GPa.", "A slope of under 1 eV in the volume is within the method's error, so even its sign is unsure.", "The remaining notes are on the crystal's structure and ground state.", "The ground state's band edges weren't searched for again with spin–orbit coupling, so its gap with that may be too wide."]}, "run_times": {"this_property": ["r²SCAN relaxation in a fixed cell, 8 runs (52 atoms, 54 k-points): from 67 s (4 steps) to 4.2 min (10 steps) on 16 vCPUs (AMD EPYC), summing to 17 min.", "r²SCAN single point with band energies, 3 runs (52 atoms, 3×3×3 k-mesh, bands at 46 k-points): 53 to 75 s each on 16 vCPUs (AMD EPYC), summing to 3.1 min.", "Together these used 5.4 vCPU-hours."]}}